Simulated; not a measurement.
{"formula": "Sr3Al2Sn2", "space_group": "Immm", "property": "surface energy and work function", "of": {"face": "(0 1 1)", "terminations": ["Sr, with Sn at 0.85 Å beneath it as cut", "Sr, with Sr at 0.88 Å and Sn at 1.74 Å beneath it as cut"]}, "method": {"name": "r²SCAN on a slab", "program": "dft", "known_error": "In our r²SCAN tests, work functions were 0.2 eV too low on average and up to 0.7 (37 faces of 16 crystals), and five elements' mean surface energies within 21% of measurement; compounds' are untested."}, "notes": ["The surface stress is rough: in our test on one face of a metal, it went from 0.8 to 1.9 N/m with the mesh and the thickness.", "The slab's two sides differ, so its energy and stress are their means, and any pair of numbers is in the order of the terminations.", "The slab is bare and stoichiometric. A learned potential (PET-OMat) chose its cut and starting positions, from which r²SCAN relaxed it, with its middle held. A reconstruction may have been missed, and no other thickness was tried.", "The values leave out spin–orbit coupling."], "structure": {"cell": {"a": 4.492, "b": 4.989, "c": 19.94}, "sites": [["Sr", "2a", 0, 0, 0], ["Sr", "4j", 0.5, 0, 0.1824], ["Al", "4i", 0, 0, 0.4367], ["Sn", "4j", 0.5, 0, 0.3592]], "relaxed_in": "r²SCAN", "starting_structure": "a measured one from the Crystallography Open Database", "slab": {"atoms": 21, "thickness_A": 14.5, "surface_cell": {"a": 4.49, "b": 10.52, "gamma": 77.7}}}, "values": {"mean_surface_energy_J_per_m2": 0.83, "work_function_eV": [2.62, 2.88], "mean_tensile_surface_stress_averaged_over_directions_N_per_m": 0.2, "outer_atoms_move_out_from_slab_middle_A": [{"Sr": -0.26}, {"Sr": -0.3}]}, "ground_state": {"method": "r²SCAN", "program": "dft", "energy_above_hull_meV_per_atom": 0, "magnetic_order": "none"}, "notes_on_the_results": {"notes": ["The cut breaks 13.0 Sr–Al (3.44 to 3.59 Å), 13.0 Sr–Sn (3.46 to 3.76 Å) and 8.7 Sr–Sr (4.27 to 4.30 Å) bonds per nm², for the two new faces together.", "Another cut of this face gives 0.85 J/m²."]}, "run_times": {"this_property": ["The learned potential PET-OMat, first guess at the structure, which DFT may not use (7 atoms): 8 s on 4 vCPUs (AMD EPYC).", "The learned potential PET-OMat, screening and relaxations of candidate slabs, 3 runs (at most 112 atoms): from 37 s (1 face) to 2.7 min (13 faces) on 16 vCPUs (AMD EPYC), summing to 4.3 min.", "r²SCAN relaxation in a fixed cell, 5 runs (cell with vacuum): from 16 s (14 atoms, 72 k-points, 4 steps) to 3.4 min (56 atoms, 16 k-points, 10 steps) on 16 vCPUs (AMD EPYC), summing to 8.5 min.", "r²SCAN single point, 10 runs: from 14 s (14 atoms, 143 k-points, cell with vacuum) to 2.1 min (56 atoms, 36 k-points, cell with vacuum) on 16 vCPUs (AMD EPYC), summing to 9.5 min.", "Together these used 6.0 vCPU-hours.", "These runs were for 5 cuts of its faces together."]}}